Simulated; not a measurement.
{"formula": "Ti4CBi2N", "space_group": "P-3m1", "property": "Bader charges", "method": {"name": "r²SCAN, with Bader's analysis of the density", "program": "our DFT code", "known_error": "In our tests on over 100 crystals, our DFT code's and VASP's mean charges of an element differed by 0.01 e in the median, and by about 0.3 e at most, in perchlorates, where our DFT code's match a calculation with all the electrons."}, "notes": ["Sites are numbered by element in the order of the structure's list, and are given only where an element's atoms differ by 0.05 e or more.", "A Bader charge is not an oxidation state: in a salt it's usually smaller, and in an alloy it also counts how the atoms share the space.", "Our own script averages the atoms' charges, and gives any maximum of the density on a bond between two like atoms of a non-metal or metalloid to those atoms.", "Electrons between the atoms, as in an electride, count as an atom's unless the density has a maximum there.", "The values leave out spin–orbit coupling."], "caution": "The crystal's structure or ground state is in some doubt; see the notes after the results.", "structure": {"cell": {"a": 3.294, "c": 13.321}, "sites": [["Ti", "2d", "1/3", "2/3", 0.0777], ["Ti", "2d", "1/3", "2/3", 0.4282], ["C", "1a", 0, 0, 0], ["Bi", "2d", "1/3", "2/3", 0.7463], ["N", "1b", 0, 0, 0.5]], "relaxed_in": "r²SCAN", "starting_structure": "a calculated one from the Open Quantum Materials Database"}, "values": {"mean_charges_e": {"Ti": 1.43, "C": -2.16, "Bi": -0.81, "N": -1.96}, "charges_of_unlike_sites_e": {"Ti1": 1.48, "Ti2": 1.39}, "mean_basin_volumes_Å3": {"Ti": 10.2, "C": 14.8, "Bi": 28.3, "N": 12.8}}, "ground_state": {"method": "r²SCAN", "program": "our DFT code", "energy_above_hull_meV_per_atom": 102, "magnetic_order": "none", "kind_of_order_is_decided_in_this_method": false}, "notes_on_the_results": {"notes": ["The remaining notes are on the crystal's structure and ground state.", "The magnetic order is undecided, since the lowest states are too close to rank with confidence."]}, "run_times": {"this_property": ["Our DFT code, r²SCAN single point with Bader charges (8 atoms, 900 k-points): 16 s on 4 vCPUs (AMD EPYC)."]}}